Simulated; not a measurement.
{"formula": "SrSiO3", "space_group": "P-1", "property": "point defect", "of": {"defect": "Si vacancy", "site": ["Si", "2i", 0.3849, 0.6636, 0.7071]}, "method": {"name": "HSE06 supercell at one k-point, with the atoms held where r²SCAN left them after a search in PBEsol, and corrected for its size", "program": "VASP 6.6.1, with our DFT code for the band gap and the permittivities, and pydefect 0.10.1 for the correction", "known_error": "This sort of defect wasn't checked systematically, but donors' levels deeper than 0.1 eV were 0.3 eV from measured ones on average, and anion vacancies' 0.5 eV."}, "notes": ["At a charge of −2 or above, the vacancy's holes can bond the anions around it in many ways. So further starting structures brought those anions together, or moved one towards the empty site. The most promising new structures, if any, were also relaxed in r²SCAN, and count where it finds them clearly lower. A still lower one isn't ruled out.", "Each charge's spin was chosen at a k-point that splits degenerate levels, and in PBEsol unless another came close there, so a higher one may be the true one. Only the nearest neighbours are listed, so longer bonds may be left out.", "The remaining notes are on the crystal's structure and ground state.", "A real form can lie above another if it is made at high pressure or temperature. DFT can also misrank two forms, as r²SCAN puts rutile above anatase, and hcp Co above bcc.", "The gap in r²SCAN is typically 20 to 30% too narrow, by our tests."], "caution": "Some of these results are doubtful; see the notes after them.", "structure": {"cell": {"a": 6.944, "b": 6.957, "c": 9.705, "alpha": 69.54, "beta": 83.24, "gamma": 75.49}, "sites": [["Sr", "2i", 0.0789, 0.4124, 0.3373], ["Sr", "2i", 0.2402, 0.251, 0.9976], ["Sr", "2i", 0.4127, 0.7704, 0.349], ["Si", "2i", 0.0445, 0.0179, 0.7044], ["Si", "2i", 0.2691, 0.7698, 0.9786], ["Si", "2i", 0.3849, 0.6636, 0.7071], ["O", "2i", 0.0318, 0.7413, 0.3943], ["O", "2i", 0.1335, 0.6034, 0.0554], ["O", "2i", 0.1363, 0.1009, 0.2611], ["O", "2i", 0.1373, 0.9937, 0.862], ["O", "2i", 0.2342, 0.8939, 0.622], ["O", "2i", 0.2731, 0.4756, 0.7377], ["O", "2i", 0.3822, 0.8371, 0.0824], ["O", "2i", 0.4254, 0.3718, 0.4004], ["O", "2i", 0.4403, 0.6866, 0.8612]], "relaxed_in": "r²SCAN", "starting_structure": "a calculated one from the Materials Project"}, "values": {"host_band_gap_eV": 6.19, "stable_charges": [2, 1, 0, -1, -2, -4], "transition_levels": [{"charges": "+2/+1", "above_valence_band_eV": 0.89, "below_conduction_band_eV": 5.3}, {"charges": "+1/0", "above_valence_band_eV": 1.45, "below_conduction_band_eV": 4.74}, {"charges": "0/-1", "above_valence_band_eV": 1.77, "below_conduction_band_eV": 4.42}, {"charges": "-1/-2", "above_valence_band_eV": 3.07, "below_conduction_band_eV": 3.12}, {"charges": "-2/-4", "above_valence_band_eV": 4.34, "below_conduction_band_eV": 1.85}]}, "ground_state": {"method": "r²SCAN", "program": "our DFT code", "energy_above_hull_meV_per_atom": 16, "magnetic_order": "none"}, "notes_on_the_results": {"notes": ["Charges from +2 to −4 were calculated, in a supercell of 90 atoms whose images lie 11.0 Å apart. There, at one mean-value k-point, away from Γ, VASP relaxed 61 defect structures with PBEsol, and then, with r²SCAN, the best at each charge that the defect held. A relaxation stops, often at its first step in the second functional, once it is predicted to gain under 4 meV more in the first or 8 meV in the second, and that gain is counted. One that runs out of steps may have up to 50 meV left. The size correction (after Kumagai and Oba) uses a static permittivity of 7.7 to 8.3 by axis. Of three sites it is on the one that is lowest at a charge of −4, by 0.55 and 0.89 eV in PBEsol. Its other charges were started only there, and on another site its levels may differ.", "VASP then ran HSE06 on seven of the defect's structures and on the perfect cell, with the atoms held. Those are the states that were stable in r²SCAN or might become so, and the hybrid hasn't tested any other charge. The valence-band top is the perfect cell's highest level, moved by r²SCAN's step from its k-point to the true top, and the gap of 6.2 eV is HSE06's by our DFT code.", "A hybrid can put a charge's structures and spins in another order than r²SCAN does, and tends to favour bonds between anions. So any other one that r²SCAN had relaxed was to be repeated too, if by r²SCAN's differences of energy it would come within 0.2 eV of being stable in HSE06, or within 0.8 eV where it has more such bonds than r²SCAN's choice. That added two runs, at a charge of +2 and 0. For the charge of 0, a state with one more such bond and no unpaired electron lies 0.36 eV below the first one that HSE06 ran, and takes its place. r²SCAN had put it 0.06 eV above its own choice.", "As the Fermi level rises through the gap, the defect's charge goes from +2 to +1, then 0, then −1, then −2, then −4. (+2/+1) lies 0.89 eV above the valence-band top and 5.30 eV below the conduction-band bottom. (+1/0) lies 1.45 eV above the valence-band top and 4.74 eV below the conduction-band bottom. (0/−1) lies 1.77 eV above the valence-band top and 4.42 eV below the conduction-band bottom. (−1/−2) lies 3.07 eV above the valence-band top and 3.12 eV below the conduction-band bottom. (−2/−4) lies 4.34 eV above the valence-band top and 1.85 eV below the conduction-band bottom. It takes more than one electron at once (negative U), and there the charge −3 lies 0.15 eV higher.", "Counting from the valence-band top, the study from r²SCAN's energies, in the same gap, has (+2/+1) at 0.71 eV; (+1/0) at 1.63 eV; (0/−1) at 1.72 eV; (−1/−2) at 3.02 eV; (−2/−4) at 4.29 eV.", "At a charge of −4, one Sr atom nearby moves 1.3 Å towards the site, and then has 4 O at 2.25 to 2.63 Å, while one other Sr atom moves 1.0 Å towards the site. At a charge of −2, its 4 nearest O (at first 1.61 to 1.67 Å away) move by up to 0.6 Å outwards and 0.1 Å inwards, and two O have formed a bond of 1.50 Å. At a charge of −1, with one unpaired electron and 97% of the atoms' spin on two O, its 4 nearest O (at first 1.61 to 1.67 Å away) move by up to 0.6 Å outwards and 0.3 Å inwards, and two O have formed a bond of 1.35 Å. At a charge of 0, one O atom nearby moves 1.3 Å towards the site, and then has 2 O at 1.42 to 1.51 Å, while one other O atom moves 0.7 Å away from the site. At a charge of +1, with one unpaired electron and 72% of the atoms' spin on two O, one O atom nearby moves 1.4 Å, into the empty site, and then has 2 O at 1.37 to 1.47 Å. At a charge of +2, with two unpaired electrons and 92% of the atoms' spin on two O, one O atom nearby moves 1.0 Å, and then has 1 O at 1.25 Å, while 2 other O atoms move 0.5 to 1.0 Å, and 4 atoms have between them formed 2 O–O bonds of 1.25 to 1.47 Å.", "At a charge of +2, HSE06 leaves a force of 2.4 eV/Å, net of any in the perfect cell, on an atom, so that state might gain up to some tenths of an eV by relaxing.", "In the study in r²SCAN, the last hole at a charge of +2 is bound hardly more deeply, if at all, than one that traps itself in the perfect crystal, which gains 0.95 eV with its self-interaction avoided. So it may belong or pass to the host, and that charge may not be stable. HSE06 often makes so wide a gap too narrow, by a few tenths of an eV or, in the widest, by over 2 eV, so levels may lie further from one edge or both than is given, and one just inside the true gap may be missed.", "The remaining notes are on the crystal's structure and ground state.", "The crystal lies 16 meV per atom above another structure of this formula, a measured one (COD 2006166) in space group C2/c."]}, "run_times": {"this_property": ["Our DFT code, r²SCAN single point (30 atoms, 24 k-points): 8 s on 16 vCPUs (AMD EPYC).", "Our DFT code, HSE06 single point with band energies (30 atoms, 18 k-points, bands at 3 k-points): 2.3 min on 16 vCPUs (AMD EPYC).", "Our DFT code, r²SCAN single point with band energies (30 atoms, 60 k-points, bands at 4 k-points): 12 s on 16 vCPUs (AMD EPYC).", "Our DFT code, r²SCAN DFPT Γ-point phonons, permittivity and Born charges with their ground state (30 atoms, 24 k-points, further k-points of its own for the field's response): 94 s on 16 vCPUs (AMD EPYC).", "pydefect, finite-size charge corrections, 61 runs: 2 to 4 s each on 4 vCPUs, summing to 2.5 min.", "Its runs, timed or not, include those on the perfect crystal, and the semilocal search for the defect's structures."]}}